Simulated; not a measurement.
{"formula": "La6CoIrAu2", "space_group": "P2_1/c", "property": "electric field gradients and quadrupole couplings", "method": {"name": "r²SCAN", "program": "dft", "known_error": "These runs use's own PAW data, which differ from the ground state's."}, "notes": ["The gradients are for atoms at rest. Vzz is the tensor's principal value of largest size. A coupling is the size of eQVzz/h, for the isotope's tabulated quadrupole moment Q (Stone, IAEA, INDC(NDS)-0833, 2021). A site's number counts its element's sites in the structure's order.", "Spin–orbit coupling is left out, which can move the gradients at and beside Ir and Au. In our tests it moved some heavy elements' by next to nothing, and Bi's in Bi₂Se₃ by over half.", "The remaining notes are on the crystal's structure and ground state.", "r²SCAN puts the magnetic metals Cr, Fe and Co too low in energy beside many of their compounds, so one that has been made can seem unstable, most of all where that element is among its competing phases."], "caution": "Some of these results are doubtful; see the notes after them.", "structure": {"cell": {"a": 7.136, "b": 7.762, "c": 12.814, "beta": 122.41}, "sites": [["La", "4e", 0.1147, 0.1915, 0.4342], ["La", "4e", 0.2422, 0.6783, 0.4347], ["La", "4e", 0.3851, 0.0327, 0.2496], ["Co", "2a", 0, 0, 0], ["Ir", "2d", 0.5, 0, 0.5], ["Au", "4e", 0.1966, 0.1023, 0.7433]], "relaxed_in": "r²SCAN", "starting_structure": "a calculated one from the Alexandria database"}, "values": {"sites": {"La1": {"Vzz_1e21_V_per_m2": -1.72, "asymmetry": 0.24, "isotope": "139La", "quadrupole_coupling_size_MHz": 8.56, "highest_NQR_line_MHz": 1.82}, "La2": {"Vzz_1e21_V_per_m2": 5.2, "asymmetry": 0.74, "isotope": "139La", "quadrupole_coupling_size_MHz": 25.9, "highest_NQR_line_MHz": 5.23}, "La3": {"Vzz_1e21_V_per_m2": 7.02, "asymmetry": 0.47, "isotope": "139La", "quadrupole_coupling_size_MHz": 35.0, "highest_NQR_line_MHz": 7.32}, "Co": {"Vzz_1e21_V_per_m2": 4.64, "asymmetry": 0.99, "isotope": "59Co", "quadrupole_coupling_size_MHz": 47.1, "highest_NQR_line_MHz": 9.03}, "Ir": {"Vzz_1e21_V_per_m2": -11.6, "asymmetry": 0.66, "isotope": "191Ir", "quadrupole_coupling_size_MHz": 229, "highest_NQR_line_MHz": 123}, "Au": {"Vzz_1e21_V_per_m2": -11.1, "asymmetry": 0.74, "Vzz_axis": "at 88° to its shortest bond (to La)", "isotope": "197Au", "quadrupole_coupling_size_MHz": 146, "highest_NQR_line_MHz": 79.7}}}, "ground_state": {"method": "r²SCAN", "program": "dft", "energy_above_hull_meV_per_atom": 65, "magnetic_order": "none"}, "notes_on_the_results": {"notes": ["By Löwdin's projections in the DFT code, Au's d orbitals hold 9.58 electrons, and dxy + dx²−y² − (dxz + dyz)/2 − dz² is −0.01, with z along the axis of Vzz. These counts move charge from anions to cations, so they compare only between sites with like neighbours, and to about 0.03 electron. A positive imbalance makes Vzz more positive, but uneven p orbitals, which aren't counted, often outweigh it.", "The gradient at Au is less sure than the known error says. Those of linear gold(I) were 11 to 38% too small, and those of square-planar gold(III) up to 1.9 mm/s off, most of all where the measured one is near zero.", "The gradient at Ir is less sure than the known error says.", "At La1, La2, La3, Co and Ir, a coarser mesh of k-points may change the gradient by up to a quarter, or by 0.04 × 10²¹ V/m² where it is small.", "Where the asymmetry is near 1, Vzz's sign and axis say little."]}, "run_times": {"this_property": ["r²SCAN single point with electric field gradients (20 atoms, 336 k-points): 2.4 min on 16 vCPUs (Intel Xeon).", "r²SCAN single point with electric field gradients on a coarser k-mesh as a check (20 atoms, 168 k-points): 3.0 min on 4 vCPUs (Intel Xeon).", "r²SCAN single point (20 atoms, 168 k-points): 49 s on 16 vCPUs (AMD EPYC).", "Together these used 63 vCPU-minutes."]}}